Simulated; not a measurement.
{"formula": "Ca2CuN2", "space_group": "I4/mmm", "property": "magnetic moments under pressure", "method": {"name": "r²SCAN, from cells of slightly less and more volume with the shape and atoms relaxed, at 0 K", "program": "dft", "known_error": "In our tests of r²SCAN on three strongly magnetic metals, the net moment's fall with pressure was within 12% of the measured one in two of them, but three times too small in YFe₂, and in 29 crystals whose d ln m/d ln V was 1 or more, another meta-GGA found no magnetic order in half, and typically differed by a factor of two in the rest."}, "notes": ["The remaining notes are on the crystal's structure and ground state.", "r²SCAN can give a metal moments that are too large, or that the real one lacks, and can choose the wrong order."], "caution": "Some of these results are doubtful; see the notes after them.", "structure": {"cell": {"a": 3.542, "c": 12.278}, "sites": [["Ca", "4e", 0, 0, 0.3436], ["Cu", "2a", 0, 0, 0], ["N", "4e", 0, 0, 0.1459]], "relaxed_in": "r²SCAN", "starting_structure": "a calculated one from the Alexandria database"}, "values": {"log_moment_slope_with_log_volume": 1.01, "hydrostatic_bulk_modulus_GPa": 89.1}, "ground_state": {"method": "r²SCAN", "program": "dft", "energy_above_hull_meV_per_atom": 31, "magnetic_order": "ferromagnetic", "kind_of_order_is_decided_in_this_method": false}, "notes_on_the_results": {"notes": ["With 2% less and more volume (steps of 0.02 in ln V), and the shape and atoms relaxed, in the same magnetic order, the pressure changes by +1.86 and −1.71 GPa, which is a bulk modulus of 89.1 GPa. Each 1% of volume changes a by 0.39% and c by 0.23%.", "The integral of the spin density's size, which is 0.23 μB per atom, changes by −2.27% when squeezed and by +1.77% when stretched, so d ln m/d ln V is 1.01. The net moment changes by −0.019 and +0.014 μB per formula unit.", "Its elastic constants didn't settle whether the structure is mechanically stable, and these results are for it with its symmetry kept.", "The remaining notes are on the crystal's structure and ground state.", "The magnetic order is undecided, since the lowest states are too close to rank with confidence."]}, "run_times": {"this_property": ["r²SCAN relaxation in a fixed cell, 5 runs (5 atoms, 1,125 k-points, spin-polarised): from 4 s (1 step) to 16 s (4 steps) on 16 vCPUs, summing to 48 s."]}}